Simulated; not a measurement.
{"material": "amorphous Zn₆₇In₁₇W₁₆ oxide", "family": "amorphous oxide semiconductors", "design": {"base": "Zn", "second": "W", "second_percent": 16, "third": "In", "third_percent": 17, "fourth": null, "fourth_percent": 0}, "nominal_atomic_percent": {"In": 7.07, "O": 58.42, "W": 6.65, "Zn": 27.86}, "method": "One cell of this glass, which learned potentials quenched from the melt and DFT then relaxed. One cell's values scatter about the glass's. Springs kept the hot anions from pairing. So fast a quench leaves more disorder than a real glass has, and the composition may really crystallise or unmix. VASP then calculated the cells in r²SCAN+rVV10 at one k-point, without spin. A cell counts as relaxed if no force is over 0.15 eV/Å. A learned potential proposes how the ions follow a strain or a field, and directions in which it slides are pinned. That can leave one cell's modulus a fifth too high. The moduli are Voigt's averages, an upper bound. Neighbours are counted within 1.32 times the cation's usual distance to its three nearest anions, and their means are over the cations. The mean bond length averages each kind of bond's median. The formation energy is from the elements' crystals and molecules, whose runs had their own cutoff and k-meshes, with no correction. The electrons' responses are plain r²SCAN's. The spectrum is of independent electrons on a finer mesh, with the empty bands raised by HSE06's shift. Tauc's line is fitted where α is 30,000 to 200,000 per cm, and no gap is given where it ends well below the cells' lowest transitions. The index is at 633 nm, from ε∞ in a finite field, with that spectrum's dispersion.", "check_against_measurements": {"summary": "Against measurements on dense films and bulk glasses of oxides and oxynitrides, this method's mean error, and its root-mean-square error in a change, were: density 1% low and 5% (45 cases); Young's modulus 18% low and 21% (29 cases); index 1% high and 3% (34 cases); dielectric constant κ 3% low and 37% (76 cases); Tauc gap 13% low and 23% (31 cases, and 1 with no value). Over amorphous materials of all sorts, they were 1% high and 2% for 50 bond lengths, and 1% high and 13% for 53 coordination numbers. No formation energy or thermal conductivity was compared.", "properties": {"density": {"bar": "met", "least_change_taken_as_resolved": "12%"}, "Young's modulus": {"bar": "missed, with an error in a change of 21% (23% among films), against a bar of 11% and 64% for predicting no change", "least_change_taken_as_resolved": "26%"}, "refractive index": {"bar": "missed, with an error in a change of 4.1% among films, against a bar of 3.5% and 19% for predicting no change", "least_change_taken_as_resolved": "7%"}, "dielectric constant κ": {"bar": "missed, with an error in a change of 37% (45% among films), against a bar of 15% and 90% for predicting no change", "least_change_taken_as_resolved": "57%"}, "mean bond length": {"bar": "missed, with an error in a change of 2.7% among films, against a bar of 2% and 22% for predicting no change", "least_change_taken_as_resolved": "4%"}, "mean coordination number": {"bar": "missed, with an error in a change of 13% (15% among films), against a bar of 10% and 69% for predicting no change", "least_change_taken_as_resolved": "17%"}}}, "atoms_in_the_cell": {"In": 6, "O": 57, "W": 7, "Zn": 27}, "density_g_per_cm3": 6.439, "youngs_modulus_gpa": 84.202, "mean_coordination": 4.925, "mean_bond_length_angstrom": 2.017, "formation_energy_ev_per_atom": -1.815, "bulk_modulus_gpa": 89.822, "shear_modulus_gpa": 31.331, "failures": [], "structure_from_the_learned_potential": {"cubic_cell_side_angstrom": 10.738, "positions_angstrom": {"In": [[6.027, 6.928, 7.9], [3.515, 5.155, 9.938], [4.842, 7.824, 5.039], [10.009, 10.653, 8.328], [4.457, 9.778, 8.658], [6.646, 1.317, 8.555]], "O": [[2.888, 8.938, 10.024], [10.567, 2.209, 9.929], [5.341, 0.551, 10.019], [7.238, 4.119, 6.395], [6.369, 9.432, 4.41], [1.242, 9.992, 4.31], [9.988, 6.642, 6.068], [10.352, 7.257, 9.504], [2.447, 9.908, 1.843], [1.207, 8.646, 7.751], [3.135, 6.431, 5.318], [4.998, 2.155, 7.469], [7.95, 3.917, 3.846], [3.928, 9.174, 3.76], [2.073, 1.617, 3.153], [4.758, 3.723, 5.126], [4.662, 3.477, 9.908], [0.314, 0.598, 6.758], [6.732, 7.253, 5.971], [0.328, 7.36, 3.47], [5.539, 3.262, 1.649], [1.329, 7.479, 0.841], [6.97, 5.585, 0.802], [8.237, 1.629, 6.993], [9.786, 3.579, 5.777], [8.678, 9.042, 7.744], [4.546, 5.468, 7.921], [0.358, 9.831, 10.027], [2.674, 1.811, 0.386], [7.581, 3.056, 9.401], [5.834, 8.313, 9.436], [10.121, 10.074, 2.081], [9.15, 9.174, 4.961], [9.302, 1.412, 4.369], [10.202, 4.612, 8.399], [8.347, 6.655, 3.696], [6.089, 10.415, 7.209], [4.605, 0.672, 2.705], [5.253, 5.991, 3.85], [3.433, 0.539, 5.31], [6.671, 1.773, 4.728], [4.279, 8.22, 7.093], [2.091, 3.984, 5.28], [4.296, 6.418, 0.675], [7.222, 10.685, 2.135], [9.923, 4.827, 0.34], [8.426, 2.35, 1.67], [1.945, 3.524, 8.672], [2.181, 6.476, 8.939], [1.724, 4.511, 0.274], [8.146, 8.122, 0.209], [5.335, 8.719, 1.593], [7.851, 6.147, 8.639], [2.841, 0.431, 8.531], [0.348, 4.221, 2.703], [3.173, 4.504, 2.757], [8.436, 0.241, 9.703]], "W": [[1.24, 8.059, 9.402], [2.701, 0.002, 3.586], [5.744, 9.988, 2.794], [0.469, 3.851, 9.647], [8.285, 2.602, 5.465], [3.489, 4.775, 4.501], [9.646, 7.48, 4.54]], "Zn": [[8.714, 1.979, 10.598], [2.05, 0.095, 10.628], [9.021, 0.755, 2.56], [3.346, 8.107, 1.052], [10.363, 10.726, 5.098], [0.361, 3.922, 4.541], [6.418, 3.95, 10.676], [6.687, 2.628, 2.955], [3.53, 2.203, 8.916], [0.796, 8.831, 2.192], [9.315, 7.169, 7.817], [8.283, 4.323, 8.06], [5.247, 5.245, 2.003], [2.028, 3.059, 1.778], [7.546, 9.2, 9.394], [2.187, 0.459, 6.773], [7.375, 9.259, 6.223], [5.253, 1.023, 5.876], [5.341, 3.946, 7.047], [7.006, 5.488, 4.73], [0.696, 5.763, 1.47], [8.659, 6.237, 10.565], [6.216, 7.363, 0.439], [3.038, 6.719, 7.231], [9.194, 4.043, 2.188], [4.614, 1.823, 0.641], [9.438, 9.453, 0.471]]}}, "structure_relaxed_by_dft": {"cubic_cell_side_angstrom": 10.627, "positions_angstrom": {"In": [[6.332, 6.205, 7.8], [3.818, 4.979, 9.859], [4.546, 7.758, 5.048], [10.21, 9.995, 8.309], [4.653, 9.441, 8.69], [6.818, 1.197, 8.531]], "O": [[3.159, 8.589, 10.055], [0.208, 2.411, 9.479], [5.678, 0.311, 10.057], [6.793, 4.117, 6.399], [6.08, 9.351, 4.514], [0.975, 10.095, 3.988], [10.101, 6.712, 5.477], [10.277, 7.292, 9.721], [2.369, 9.93, 1.712], [1.168, 8.196, 7.875], [2.803, 6.422, 5.43], [4.983, 1.906, 7.532], [7.362, 3.833, 3.839], [3.734, 8.85, 3.423], [2.272, 1.732, 3.062], [4.186, 3.513, 5.05], [5.31, 3.547, 9.841], [0.489, 0.132, 6.684], [6.417, 7.123, 5.956], [10.192, 8.146, 2.532], [4.802, 3.266, 1.916], [1.578, 7.196, 0.98], [7.21, 5.431, 1.02], [8.036, 1.543, 6.792], [9.26, 3.784, 5.942], [8.828, 8.543, 7.539], [4.426, 5.426, 7.771], [0.716, 9.635, 10.115], [3.097, 1.731, 0.07], [8.023, 2.837, 9.156], [5.925, 7.798, 9.124], [9.802, 0.433, 1.321], [8.901, 9.076, 4.76], [9.094, 1.599, 4.35], [10.618, 4.934, 8.039], [7.754, 6.826, 3.565], [6.219, 10.076, 7.283], [4.606, 0.627, 2.716], [4.852, 5.843, 3.915], [3.379, 0.18, 5.19], [6.291, 1.649, 4.862], [3.765, 8.482, 6.873], [1.556, 4.086, 5.345], [4.439, 6.312, 0.769], [7.305, 10.587, 2.277], [10.273, 4.852, 0.118], [8.312, 2.839, 1.275], [2.44, 3.638, 8.571], [2.134, 6.17, 9.117], [2.038, 4.32, 0.383], [7.988, 8.048, 0.279], [5.483, 8.634, 1.57], [8.178, 5.849, 8.561], [2.968, 0.093, 8.407], [10.059, 5.464, 3.1], [2.449, 4.82, 2.874], [8.538, 0.02, 9.44]], "W": [[1.391, 7.779, 9.835], [2.604, 0.026, 3.503], [5.753, 9.868, 2.817], [0.834, 4.074, 9.426], [7.885, 2.636, 5.391], [2.99, 4.801, 4.572], [9.349, 7.482, 3.959]], "Zn": [[9.247, 1.802, 10.441], [2.443, 10.615, 10.399], [8.68, 1.465, 2.519], [3.436, 7.973, 1.49], [10.094, 0.076, 5.108], [10.474, 4.806, 4.916], [7.072, 3.789, 10.577], [5.347, 2.634, 3.572], [3.371, 1.948, 8.675], [0.433, 9.656, 1.645], [9.928, 6.877, 7.595], [8.713, 4.085, 7.859], [5.279, 5.167, 2.089], [2.771, 2.932, 1.592], [7.663, 8.725, 9.071], [2.222, 9.838, 6.822], [7.385, 8.913, 6.168], [5.092, 0.591, 6.063], [4.948, 3.696, 6.97], [6.649, 5.481, 4.77], [0.845, 5.487, 1.677], [8.799, 6.224, 10.483], [6.214, 7.18, 0.412], [2.825, 6.811, 7.373], [8.496, 4.521, 2.318], [5.017, 1.888, 0.364], [8.47, 9.785, 0.743]]}}, "run_times": ["melt and quench on the learned potential PET-MAD-S 1.6 (with VASP's single points, to correct its pressure), 6 runs (97 to 100 atoms): 1,860 to 7,236 s each on 16 vCPUs (AMD EPYC, Intel Xeon).", "r²SCAN+rVV10 relaxation in VASP, 6 runs (97 to 100 atoms): 3,092 to 31,171 s each on 16 vCPUs (AMD EPYC, Intel Xeon).", "r²SCAN response to a field in VASP, 4 runs (97 to 100 atoms): 2,667 to 3,407 s each on 16 vCPUs (AMD EPYC, Intel Xeon).", "r²SCAN+rVV10 force constants in VASP, 4 runs (97 to 100 atoms): 1,953 to 3,647 s each on 16 vCPUs (AMD EPYC).", "r²SCAN+rVV10 elastic constants in VASP, 6 runs (97 to 100 atoms): 3,411 to 10,614 s each on 16 vCPUs (AMD EPYC).", "HSE06 levels in VASP, 4 runs (97 to 100 atoms): 278 to 501 s each on 16 vCPUs (AMD EPYC).", "r²SCAN optical spectrum in VASP, 4 runs (97 to 100 atoms): 1,403 to 2,066 s each on 16 vCPUs (AMD EPYC, Intel Xeon)."]}